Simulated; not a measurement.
{"formula": "BaRh2Ge4S6", "space_group": "Pbca", "property": "point defect", "of": {"defect": "As on S's site", "site": ["S", "8c", 0.1258, 0.2233, 0.8813]}, "method": {"name": "HSE06 supercell at one k-point, with the atoms held where r²SCAN left them after a search in PBEsol, and corrected for its size", "program": "VASP 6.6.1, with our DFT code for the band gap and the permittivities, and pydefect 0.10.1 for the correction"}, "notes": ["Only the nearest neighbours are listed, so longer bonds may be left out.", "The remaining notes are on the crystal's structure and ground state.", "The gap in r²SCAN is typically 20 to 30% too narrow, by our tests."], "caution": "Some of these results are doubtful; see the notes after them.", "values": {"host_band_gap_eV": 2.06}, "structure": {"cell": {"a": 5.93, "b": 29.333, "c": 5.989}, "sites": [["Ba", "4a", 0, 0, 0], ["Rh", "8c", 0.0126, 0.2005, 0.4953], ["Ge", "8c", 0.0815, 0.6234, 0.9187], ["Ge", "8c", 0.1101, 0.6841, 0.3799], ["S", "8c", 0.0041, 0.5516, 0.0044], ["S", "8c", 0.0119, 0.1135, 0.9625], ["S", "8c", 0.1258, 0.2233, 0.8813]], "relaxed_in": "r²SCAN", "starting_structure": "a measured one from the Crystallography Open Database"}, "ground_state": {"method": "r²SCAN", "program": "our DFT code", "energy_above_hull_meV_per_atom": 13, "magnetic_order": "none"}, "notes_on_the_results": {"notes": ["Charges from +1 to −1 were calculated, in a supercell of 104 atoms whose images lie 8.4 Å apart. There, at one mean-value k-point, away from Γ, VASP relaxed ten defect structures with PBEsol, and then, with r²SCAN, the best at each charge that the defect held. A relaxation stops, often at its first step in the second functional, once it is predicted to gain under 4 meV more in the first or 8 meV in the second, and that gain is counted. One that runs out of steps may have up to 50 meV left. The size correction (after Kumagai and Oba) uses a static permittivity of 16.2 to 18.6 by axis. Of three sites it is on the one that is lowest at a charge of −1, by 0.28 and 1.29 eV in PBEsol. Its other charges were started only there, and on another site its levels may differ.", "VASP then ran HSE06 on two of the defect's structures and on the perfect cell, with the atoms held. Those are the states that were stable in r²SCAN or might become so, and the hybrid hasn't tested any other charge. The valence-band top is the perfect cell's highest level, moved by r²SCAN's step from its k-point to the true top, and the gap of 2.1 eV is HSE06's by our DFT code.", "As the Fermi level rises through the gap, the defect's charge seems to go from +1 to −1. (+1/−1) isn't settled: at a charge of 0, the search for a trapped hole found only one that is spread over many atoms, whose depth this method can't give. Whatever that state's energy, the charges +1 and −1 cross 0.52 eV above the valence-band top and 1.54 eV below the conduction-band bottom, so the acceptor level is at least that deep. The charge of +1 may not be stable at all, since the state at a charge of 0 may lie lower.", "Counting from the valence-band top, the study from r²SCAN's energies, in the same gap, has (+1/−1) unsettled at 0.51 eV. Not all of that study's levels are settled.", "At a charge of −1, it has 1 Ge at 2.39 Å and 3 Rh at 2.49 Å, where S had 1 Ge at 2.31 Å and 3 Rh at 2.43 to 2.50 Å. At a charge of +1, it has 3 Rh at 2.42 to 2.56 Å and 1 Ge at 2.44 Å, where S had 1 Ge at 2.31 Å and 3 Rh at 2.43 to 2.50 Å."], "on_the_method": {"known_error": "Only two deep acceptors' levels were checked, which were 0.06 and 0.13 eV deeper than measured."}}, "run_times": {"this_property": ["Our DFT code, r²SCAN single point (52 atoms, 18 k-points): 15 s on 16 vCPUs (AMD EPYC).", "Our DFT code, HSE06 single point with band energies (52 atoms, 9 k-points, bands at 2 k-points): 5.7 min on 32 vCPUs (AMD EPYC).", "Our DFT code, r²SCAN single point with band energies (52 atoms, 25 k-points, bands at 4 k-points): 20 s on 16 vCPUs (AMD EPYC).", "Our DFT code, r²SCAN DFPT Γ-point phonons, permittivity and Born charges with their ground state (52 atoms, 25 k-points, further k-points of its own for the field's response): 12 min on 16 vCPUs (AMD EPYC).", "pydefect, finite-size charge corrections, 13 runs: 2 to 4 s each on 4 vCPUs, summing to 40 s.", "Its runs, timed or not, include those on the perfect crystal, and the semilocal search for the defect's structures."]}}